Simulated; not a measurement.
{"formula": "SrLa2YSe4", "space_group": "P2/m", "property": "orbital make-up of the electronic states", "method": {"name": "r²SCAN+rVV10, with Löwdin's projections of the states", "program": "our DFT code", "known_error": "In our tests on 61 crystals, our DFT code and VASP agreed within 0.05 eV on a centre and 1 point on a share nine times in ten, but another choice of orbitals often changes a share by 10 to 60% of itself, and typically moves a centre by 0.1 eV, or by 0.3 for an early metal's d and 0.7 for a metal's p."}, "notes": ["Our DFT code projects the states on free atoms' orbitals, made orthogonal by Löwdin's method, and our own script averages over energy, so counts and shares are approximate.", "A shell's centre is the mean energy of the middle 80% of its filled states, over all its element's atoms, and its marks are the means around their 10% and 90% points. Its count includes its share of the bonds, so a formally empty shell has one too.", "Energies are from the Fermi level, and states are counted down to −12 eV, or −17 for La 5d, Y 4d and Se 4p. A shell may have gaps between its marks, so its centre is a mean and needn't be a level. Weight in a distant band can pull a mark far out, and the centre too.", "Densities of states are of both spins, and are converged to about 5%, except beside narrow peaks and in dips. Those at the Fermi level are averaged over about 0.1 eV, so beside a steep edge they take in its tail.", "The rest of the states lies in shells that aren't named, such as most elements' outer s, or in no orbital, as between the atoms. Most metals' empty p shells aren't projected on, so their neighbours' counts and shares take in part of that weight.", "The empty d shell of Sr is projected on for the shares, and not for the counts.", "The d shells of Sr, La and Y are wide enough to take in part of the neighbours' states, so their weight in the filled states and at the Fermi level can be too high.", "The f shell of La is empty in the free atom, so its count is mixed in from other states, and its weight in the filled states and at the Fermi level depends much on the projection.", "These states are calculated without spin–orbit coupling, which would split Se 4p."], "values": {"filled_shells": {"La 5d": {"electrons_per_atom": 2.2, "centre_eV": null, "lower_mark_eV": null, "upper_mark_eV": -0.3}, "La 4f": {"electrons_per_atom": 0.2, "centre_eV": -2.48, "lower_mark_eV": -4.8, "upper_mark_eV": -0.1}, "Y 4d": {"electrons_per_atom": 2.1, "centre_eV": null, "lower_mark_eV": null, "upper_mark_eV": -0.3}, "Se 4p": {"electrons_per_atom": 4.7, "centre_eV": -4.55, "lower_mark_eV": -5.6, "upper_mark_eV": -3.8}}, "states_at_the_fermi_level_per_eV_per_atom": 0.48, "mean_states_per_eV_per_atom_in_ranges_from_the_fermi_level": {"−1.5 to 0 eV": 0.25, "−0.3 to 0 eV": 0.39, "0 to 0.3 eV": 0.56, "0 to 1.5 eV": 1.43}, "shares_at_the_fermi_level_percent": {"La 5d": 50, "Y 4d": 19, "La 4f": 11, "Sr 4d": 7, "Se 4p": 7, "the rest": 6}, "states_at_the_fermi_level_per_eV_per_atom_of_its_element": {"Sr 4d": 0.28, "La 5d": 0.96, "La 4f": 0.21, "Y 4d": 0.72, "Se 4p": 0.066}}, "structure": {"cell": {"a": 7.362, "b": 4.235, "c": 7.407, "beta": 109.2}, "sites": [["Sr", "1a", 0, 0, 0], ["La", "1f", 0, 0.5, 0.5], ["La", "1g", 0.5, 0, 0.5], ["Y", "1e", 0.5, 0.5, 0], ["Se", "2m", 0.2629, 0, 0.7639], ["Se", "2n", 0.2569, 0.5, 0.2429]], "relaxed_in": "r²SCAN+rVV10", "starting_structure": "a calculated one from the Alexandria database"}, "ground_state": {"method": "r²SCAN+rVV10", "program": "our DFT code", "energy_above_hull_meV_per_atom": 44, "magnetic_order": "none"}, "notes_on_the_results": {"notes": ["Part of La 5d lies far down, among the s bands, which pull its lower mark down to −9.7 eV, and can pull its centre too, which comes out at −3.34 eV, so neither is given as a value.", "Part of Y 4d lies far down, among the s bands, which pull its lower mark down to −9.9 eV, and can pull its centre too, which comes out at −3.58 eV, so neither is given as a value.", "Within 1.5 eV of the Fermi level the density of states, per eV and atom and averaged over about 0.1 eV, is highest (5.20) at the upper end of that range. Within 1.5 eV of the Fermi level it is lowest (0.047) at the lower end of that range."]}, "run_times": {"this_property": ["Our DFT code, r²SCAN+rVV10 single point with density of states, 2 runs (8 atoms, 225 k-points, 1,600-point k-mesh for the density of states): 42 to 48 s each on 16 vCPUs (AMD EPYC).", "Of these, the runs added for the analysis of the shells (methods run: r²SCAN+rVV10) used 13 vCPU-minutes.", "Of these, the runs added for the analysis of the Fermi level (methods run: r²SCAN+rVV10) used 11 vCPU-minutes.", "A calculation may also rest on runs that weren't added for it."]}}